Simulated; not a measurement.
{"formula": "WMoPt3", "space_group": "C2/m", "property": "Bader charges", "method": {"name": "r²SCAN, with Bader's analysis of the density", "program": "our DFT code", "known_error": "In our tests on over 100 crystals, our DFT code's and VASP's mean charges of an element differed by 0.01 e in the median, and by about 0.3 e at most, in perchlorates, where our DFT code's match a calculation with all the electrons."}, "notes": ["Sites are numbered by element in the order of the structure's list, and are given only where an element's atoms differ by 0.05 e or more.", "A Bader charge is not an oxidation state: in a salt it's usually smaller, and in an alloy it also counts how the atoms share the space.", "Our own script averages the atoms' charges, and gives any maximum of the density on a bond between two like atoms of a non-metal or metalloid to those atoms.", "Electrons between the atoms, as in an electride, count as an atom's unless the density has a maximum there.", "The values leave out spin–orbit coupling."], "structure": {"cell": {"a": 14.402, "b": 3.905, "c": 5.582, "beta": 103.1}, "sites": [["W", "4i", 0.1013, 0, 0.0472], ["Mo", "4i", 0.3042, 0, 0.6457], ["Pt", "4i", 0.1087, 0, 0.5522], ["Pt", "4i", 0.2969, 0, 0.1469], ["Pt", "4i", 0.4967, 0, 0.7563]], "relaxed_in": "r²SCAN", "starting_structure": "a calculated one from the Alexandria database"}, "values": {"mean_charges_e": {"W": 1.04, "Mo": 0.87, "Pt": -0.64}, "charges_of_unlike_sites_e": {"Pt1": -0.61, "Pt2": -0.73, "Pt3": -0.57}, "mean_basin_volumes_Å3": {"W": 13.4, "Mo": 12.8, "Pt": 16.8}}, "ground_state": {"method": "r²SCAN", "program": "our DFT code", "energy_above_hull_meV_per_atom": 93, "magnetic_order": "none"}, "run_times": {"this_property": ["Our DFT code, r²SCAN single point with Bader charges (10 atoms, 648 k-points): 15 s on 16 vCPUs (AMD EPYC)."]}}